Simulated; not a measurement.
{"formula": "La4As2O3S6", "space_group": "Iba2", "property": "orbital make-up of the electronic states", "method": {"name": "r²SCAN, with Löwdin's projections of the states", "program": "our DFT code", "known_error": "In our tests on 61 crystals, our DFT code and VASP agreed within 0.05 eV on a centre and 1 point on a share nine times in ten, but another choice of orbitals often changes a share by 10 to 60% of itself, and typically moves a centre by 0.1 eV, or by 0.3 for an early metal's d and 0.7 for a metal's p."}, "notes": ["Our DFT code projects the states on free atoms' orbitals, made orthogonal by Löwdin's method, and our own script averages over energy, so counts and shares are approximate.", "A shell's centre is the mean energy of the middle 80% of its filled states, over all its element's atoms, and its marks are the means around their 10% and 90% points. Its count includes its share of the bonds, so a formally empty shell has one too.", "What a shell has below the lowest energy that is counted, as in the 2s bands of N, O and F, is left out, so its count can be short.", "Energies are from the valence-band top, and states are counted down to −12 eV, or −17 for As 4s. A shell may have gaps between its marks, so its centre is a mean and needn't be a level. Weight in a distant band can pull a mark far out, and the centre too.", "The shares of the highest filled and the lowest empty state are means over any states that are degenerate with them. Those within 0.3 eV can differ, since a flatter band nearby can outweigh that state.", "The rest of the states lies in shells that aren't named, such as most elements' outer s, or in no orbital, as between the atoms. Most metals' empty p shells aren't projected on, so their neighbours' counts and shares take in part of that weight.", "The d shell of La is wide enough to take in part of the neighbours' states, so its weight in the filled states can be too high.", "The f shell of La is empty in the free atom, so its count is mixed in from other states, and its weight in the filled states depends much on the projection.", "r²SCAN puts the empty f levels of La too low, so their share of the lowest empty states can be too high.", "The remaining notes are on the crystal's structure and ground state.", "The gap in r²SCAN is typically 20 to 30% too narrow, by our tests."], "structure": {"cell": {"a": 12.142, "b": 19.193, "c": 5.887}, "sites": [["La", "8c", 0.101, 0.0745, 0.0004], ["La", "8c", 0.1082, 0.2212, 0.5], ["As", "8c", 0.1259, 0.3939, 0.1117], ["O", "4a", 0, 0, 0.2569], ["O", "8c", 0.0004, 0.1559, 0.7553], ["S", "8c", 0.1325, 0.2784, 0.0021], ["S", "8c", 0.1605, 0.3757, 0.48], ["S", "8c", 0.202, 0.0758, 0.4996]], "relaxed_in": "r²SCAN", "starting_structure": "a calculated one from the Materials Project"}, "values": {"filled_shells": {"La 5d": {"electrons_per_atom": 1.3, "centre_eV": -2.96, "lower_mark_eV": -4.8, "upper_mark_eV": -1.2}, "La 4f": {"electrons_per_atom": 0.2, "centre_eV": -2.12, "lower_mark_eV": -3.5, "upper_mark_eV": -0.8}, "As 4s": {"electrons_per_atom": 1.8, "centre_eV": -10.13, "lower_mark_eV": -14.3, "upper_mark_eV": -2.3}, "As 4p": {"electrons_per_atom": 2.4, "centre_eV": -3.44, "lower_mark_eV": -6.5, "upper_mark_eV": -0.8}, "O 2p": {"electrons_per_atom": 4.7, "centre_eV": -2.8, "lower_mark_eV": -3.6, "upper_mark_eV": -1.6}, "S 3p": {"electrons_per_atom": 4.5, "centre_eV": -2.13, "lower_mark_eV": -4.3, "upper_mark_eV": -0.7}}, "shares_within_0.3_eV_of_the_valence_band_top_percent": {"S 3p": 68, "As 4p": 14, "As 4s": 8, "O 2p": 4, "La 5d": 3, "La 4f": 1, "the rest": 2}, "shares_within_0.3_eV_of_the_conduction_band_bottom_percent": {"La 5d": 59, "La 4f": 14, "As 4p": 8, "S 3p": 7, "O 2p": 3, "the rest": 8}, "shares_of_the_highest_filled_state_percent": {"S 3p": 66, "As 4p": 14, "As 4s": 8, "O 2p": 5, "La 5d": 3, "La 4f": 1, "the rest": 3}, "shares_of_the_lowest_empty_state_percent": {"La 5d": 61, "La 4f": 13, "As 4p": 8, "S 3p": 6, "O 2p": 4, "the rest": 9}}, "ground_state": {"method": "r²SCAN", "program": "our DFT code", "energy_above_hull_meV_per_atom": 0, "magnetic_order": "none"}, "run_times": {"this_property": ["Our DFT code, r²SCAN single point with density of states (30 atoms, 5×5×5 k-mesh, 11×11×11 k-mesh for the density of states): 12 min on 16 vCPUs (AMD EPYC)."]}}